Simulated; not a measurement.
{"formula": "Rb2CuBr3", "space_group": "Pnma", "property": "band gap", "method": {"name": "HSE06, without phonons or spin–orbit coupling, but for the values that name the coupling", "program": "dft", "known_error": "In our tests on 80 compounds of Cu or Ag, HSE06 missed the measured gap by 0.35 eV on average, and was usually too narrow."}, "structure": {"cell": {"a": 12.979, "b": 4.334, "c": 13.535}, "sites": [["Rb", "4c", 0.0147, 0.25, 0.1749], ["Rb", "4c", 0.1745, 0.25, 0.5249], ["Cu", "4c", 0.2563, 0.25, 0.8103], ["Br", "4c", 0.1368, 0.25, 0.9502], ["Br", "4c", 0.2748, 0.25, 0.2203], ["Br", "4c", 0.4373, 0.25, 0.8625]], "relaxed_in": "r²SCAN+rVV10", "starting_structure": "a calculated one from the Materials Project"}, "values": {"band_gap_eV": 3.66, "gap_type": "direct", "valence_top_at": "Γ", "conduction_bottom_at": "Γ", "least_direct_gap_eV": 3.66, "band_gap_with_spin_orbit_eV": 3.64}, "ground_state": {"method": "r²SCAN+rVV10", "program": "dft", "energy_above_hull_meV_per_atom": 0, "band_gap_eV": 2.32, "magnetic_order": "none"}, "notes_on_the_results": {"notes": ["The gap with spin–orbit coupling is HSE06's, less the 0.02 eV that the coupling takes from the gap in r²SCAN on this structure."]}, "run_times": {"this_property": ["HSE06 single point with band energies (24 atoms, 12 k-points, bands at 4 k-points): 41 s on 32 vCPUs (AMD EPYC).", "r²SCAN single point (24 atoms, 12 k-points): 18 s on 4 vCPUs (AMD EPYC).", "r²SCAN single point (24 atoms, 48 k-points): 18 s on 16 vCPUs (AMD EPYC).", "r²SCAN single point with band energies (24 atoms, 12 k-points, bands at 45 k-points): 21 s on 16 vCPUs (AMD EPYC).", "r²SCAN single point with band energies (24 atoms, 12 k-points, bands at 4 k-points): 27 s on 4 vCPUs (AMD EPYC).", "r²SCAN+SOC single point with band energies (24 atoms, 12 k-points, with a search for the band edges over many further k-points): 60 s on 16 vCPUs (AMD EPYC).", "Together these used 51 vCPU-minutes.", "Of these, the runs added for a study of the band edges with spin–orbit coupling (methods run: r²SCAN, r²SCAN+SOC) used 29 vCPU-minutes.", "A calculation may also rest on runs that weren't added for it."]}}